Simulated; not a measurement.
{"formula": "La3RhPd", "space_group": "P-1", "property": "plasma frequency and Fermi velocity", "method": {"name": "r²SCAN", "program": "The DFT code and BoltzTraP2 26.3.1", "known_error": "In our tests on 28 metals, its plasma frequencies missed the measured ones by 13% in the median and were mostly too high, most of all in the magnets Fe and FeSn, at 1.7 and 2.6 times the measured."}, "notes": ["BoltzTraP2 interpolated the bands from 8614 irreducible k-points. The sums over the Fermi surface are at 300 K, without spin–orbit coupling. The plasma frequency is Drude's, unscreened. All electrons are taken to have one mean free path λ, which isn't calculated. Correlations that make electrons heavier are left out."], "structure": {"cell": {"a": 6.243, "b": 6.786, "c": 7.818, "alpha": 77.3, "beta": 88.02, "gamma": 64.22}, "sites": [["La", "2i", 0.0839, 0.1663, 0.1427], ["La", "2i", 0.2552, 0.1766, 0.6469], ["La", "2i", 0.4486, 0.5074, 0.2333], ["Rh", "2i", 0.4009, 0.8554, 0.9519], ["Pd", "2i", 0.2254, 0.8236, 0.4731]], "relaxed_in": "r²SCAN", "starting_structure": "a calculated one from the Alexandria database"}, "values": {"plasma_frequency_eV": 2.45, "rms_fermi_velocity_1e5_m_per_s": 2.75, "resistivity_times_mean_free_path_1e-16_ohm_m2": 24.0, "lowest_plasma_frequency_eV": 2.16, "highest_plasma_frequency_eV": 2.75, "resistivity_times_mean_free_path_along_best_axis_1e-16_ohm_m2": 19.3, "resistivity_times_mean_free_path_along_worst_axis_1e-16_ohm_m2": 30.1}, "ground_state": {"method": "r²SCAN", "program": "dft", "energy_above_hull_meV_per_atom": 49, "magnetic_order": "none"}, "notes_on_the_results": {"notes": ["The plasma frequency is 2.75 eV at 16° from the normal to the bc plane, 2.42 at 9° from b and 2.16 at 17° from c, with a root mean square of 2.45. On their own k-mesh, these sums have 0.88 states per eV and atom at the Fermi level.", "The resistivity times λ is 19.3 × 10⁻¹⁶ Ω m² at 15° from the normal to the bc plane, 24.9 at 11° from b and 30.1 at 15° from c, with a harmonic mean of 24.0.", "The remaining notes are on the crystal's structure and ground state.", "Another structure of this formula, one from Alexandria in space group P2_1/c, lies 20 meV per atom below the crystal."]}, "run_times": {"this_property": ["r²SCAN single point with band energies, 17 runs (10 atoms, 180 k-points): from 21 s (bands at 320 k-points) to 3.0 min (bands at 1,231 k-points) on 16 vCPUs, summing to 20 min.", "BoltzTraP2, band interpolation and Boltzmann transport, 4 runs (10 atoms, 6 bands): from 3 s (141 irreducible k-points) to 59 s (2,993 irreducible k-points) on 4 vCPUs (AMD EPYC), summing to 73 s.", "BoltzTraP2, band interpolation and Boltzmann transport (10 atoms, 6 bands, 8,614 irreducible k-points): 3.1 min on 32 vCPUs (Intel Xeon).", "Together these used 7.2 vCPU-hours."]}}